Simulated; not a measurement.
{"formula": "Sc4TiZn5", "space_group": "P4/mmm", "property": "Bader charges", "method": {"name": "r²SCAN, with Bader's analysis of the density", "program": "our DFT code", "known_error": "In our tests on over 100 crystals, our DFT code's and VASP's mean charges of an element differed by 0.01 e in the median, and by about 0.3 e at most, in perchlorates, where our DFT code's match a calculation with all the electrons."}, "notes": ["Sites are numbered by element in the order of the structure's list, and are given only where an element's atoms differ by 0.05 e or more.", "A Bader charge is not an oxidation state: in a salt it's usually smaller, and in an alloy it also counts how the atoms share the space.", "Our own script averages the atoms' charges, and gives any maximum of the density on a bond between two like atoms of a non-metal or metalloid to those atoms.", "Electrons between the atoms, as in an electride, count as an atom's unless the density has a maximum there.", "The remaining notes are on the crystal's structure and ground state.", "r²SCAN can give a metal moments that are too large, or that the real one lacks, and can choose the wrong order."], "structure": {"cell": {"a": 3.314, "c": 16.24}, "sites": [["Sc", "2g", 0, 0, 0.1908], ["Sc", "2g", 0, 0, 0.397], ["Ti", "1a", 0, 0, 0], ["Zn", "1d", 0.5, 0.5, 0.5], ["Zn", "2h", 0.5, 0.5, 0.0888], ["Zn", "2h", 0.5, 0.5, 0.2938]], "relaxed_in": "r²SCAN", "starting_structure": "a calculated one from the Alexandria database"}, "values": {"mean_charges_e": {"Sc": 1.44, "Ti": 1.03, "Zn": -1.36}, "charges_of_unlike_sites_e": {"Zn1": -1.45, "Zn2": -1.23, "Zn3": -1.45}, "mean_basin_volumes_Å3": {"Sc": 12.2, "Ti": 13.0, "Zn": 23.3}}, "ground_state": {"method": "r²SCAN", "program": "our DFT code", "energy_above_hull_meV_per_atom": 13, "magnetic_order": "antiferromagnetic"}, "run_times": {"this_property": ["Our DFT code, r²SCAN single point with Bader charges (20 atoms, 256 k-points, spin-polarised): 42 s on 16 vCPUs (AMD EPYC)."]}}